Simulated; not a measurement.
{"formula": "Ba5Nb2O10", "space_group": "Cmc2_1", "property": "refractive index and optical absorption", "method": {"name": "r²SCAN by independent particles, moved to HSE06's gap, without excitons, local fields, phonons or spin–orbit coupling", "program": "dft", "known_error": "In our tests on 54 crystals with direct gaps over 1.2 eV, it missed the refractive index measured below the gap by 3% on average, while Abbe numbers were about a quarter too high, and absorption near the edge was often only half the measured."}, "notes": ["The onsets share the error of HSE06's gap. In our tests on 35 oxides of early transition metals to which it gave over 4 eV, HSE06's gap was always wider than the measured one, mostly an edge of absorption, by 1.0 eV on average.", "The remaining notes are on the crystal's structure and ground state.", "In a wide-gap oxide of Ti, V, Nb, Ta, Mo or W, the gap in r²SCAN is typically 0 to 15% below the measured edge of absorption, by our tests."], "values": {"refractive_index_at_long_wavelengths": 2.0, "electronic_permittivity": 4.01, "refractive_index_at_589_nm": 2.05, "refractive_index_at_589_nm_by_polarisation": {"along a": 2.03, "along b": 2.06, "along c": 2.06}, "birefringence_at_long_wavelengths": 0.021, "birefringence_at_589_nm": 0.023, "abbe_number": 31, "onset_of_direct_absorption_at_1_per_μm_eV": 4.35, "onset_above_band_gap_eV": 0.18, "onset_of_direct_absorption_at_10_per_μm_eV": 5.21, "direct_absorption_at_589_nm_per_μm": 0, "efficiency_of_an_ideal_solar_cell_0.5_μm_thick_by_direct_absorption_percent": 0.0}, "structure": {"cell": {"a": 6.045, "b": 10.603, "c": 18.197}, "sites": [["Ba", "4a", 0, 0.0038, 0], ["Ba", "4a", 0, 0.0047, 0.2302], ["Ba", "4a", 0, 0.3111, 0.3874], ["Ba", "4a", 0, 0.3245, 0.6139], ["Ba", "4a", 0, 0.3477, 0.8425], ["Nb", "4a", 0, 0.3356, 0.0355], ["Nb", "4a", 0, 0.3407, 0.1967], ["O", "4a", 0, 0.071, 0.366], ["O", "4a", 0, 0.193, 0.1272], ["O", "4a", 0, 0.4769, 0.9734], ["O", "4a", 0, 0.4874, 0.7332], ["O", "8b", 0.2218, 0.407, 0.1109], ["O", "8b", 0.2289, 0.2373, 0.9904], ["O", "8b", 0.2398, 0.2847, 0.2549]], "relaxed_in": "r²SCAN", "starting_structure": "a calculated one from the Alexandria database"}, "ground_state": {"method": "r²SCAN", "program": "dft", "energy_above_hull_meV_per_atom": 17, "magnetic_order": "none"}, "notes_on_the_results": {"notes": ["Every transition is moved up by 0.98 eV, which makes the least direct gap 4.22 eV, as in HSE06. The band gap in HSE06 is 4.17 eV, and without phonons nothing is absorbed between the two.", "The transition across r²SCAN's least direct gap, at Γ, is weak: its Kane energy 2|p|²/m is 0.05 eV, as a mean over polarisations (0.00 along a, 0.00 along b and 0.13 along c). That is summed over the 2 transitions within about 0.03 eV of the lowest. The first transition at that point whose mean Kane energy is 1 eV or more lies 1.33 eV higher.", "Some polarisation reaches 1 per μm at 4.32 eV, and at 4.58 eV all of them do, a spread of 0.26 eV. By axis, it is first reached at 4.48 eV along a, 4.32 eV along b and 4.58 eV along c.", "Up to 11 eV, the mean ε₂, smoothed, has peaks of 4.4 at 7.0 eV and 4.8 at 9.7 eV."]}, "run_times": {"this_property": ["HSE06 single point with band energies (34 atoms, 9 k-points, bands at 8 k-points): 81 s on 16 vCPUs (AMD EPYC).", "r²SCAN single point with independent-particle optics (34 atoms, 30 k-points, 187 empty bands): 15 min on 16 vCPUs (AMD EPYC).", "r²SCAN single point with independent-particle optics (34 atoms, 30 k-points, 1 k-point for the optics, 128 empty bands): 3.9 min on 4 vCPUs (Intel Xeon).", "Together these used 4.6 vCPU-hours."]}}